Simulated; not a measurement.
{"formula": "Ag2CdGeS4", "space_group": "Pna2_1", "property": "effective masses", "method": {"name": "r²SCAN without spin–orbit coupling or phonons, as the bare bands' conductivity masses, averaged over each edge's carriers at 300 K", "program": "The DFT code and BoltzTraP2 26.3.1", "known_error": "In our tests against HSE06 with spin–orbit coupling, r²SCAN's mean masses were 8% off for the electrons of 12 semiconductors and 13% off for the holes of nine, which were mostly too light."}, "notes": ["A carrier's mass is the harmonic mean over directions.", "The distance to the next band is the least at one k-point, among the states within 0.1 eV of the edge.", "The remaining notes are on the crystal's structure and ground state.", "r²SCAN puts Cu's and Ag's filled d levels too high, so such a compound's gap is typically 0.6 to 1.1 eV too narrow, and can close."], "structure": {"cell": {"a": 13.821, "b": 8.041, "c": 6.639}, "sites": [["Ag", "4a", 0.0758, 0.2413, 0], ["Ag", "4a", 0.1604, 0.9995, 0.482], ["Cd", "4a", 0.1583, 0.4877, 0.4908], ["Ge", "4a", 0.0902, 0.7424, 0.9971], ["S", "4a", 0.0606, 0.2417, 0.615], ["S", "4a", 0.092, 0.7455, 0.6621], ["S", "4a", 0.164, 0.5132, 0.1074], ["S", "4a", 0.1648, 0.973, 0.1041]], "relaxed_in": "r²SCAN", "starting_structure": "a calculated one from the Materials Project"}, "values": {"electron_mass_mₑ": 0.18, "electron_masses_by_direction_mₑ": {"along c": 0.18, "along b": 0.19, "along a": 0.19}, "electron_density_of_states_mass_mₑ": 0.18, "effective_density_of_conduction_states_at_300_K_per_cm3": 1.8e+18, "conduction_bottom_at": "Γ", "distance_to_the_next_conduction_band_eV": 1.03, "hole_mass_mₑ": 1.5, "hole_masses_by_direction_mₑ": {"along a": 1.1, "along b": 1.6, "along c": 2.0}, "hole_density_of_states_mass_mₑ": 2.1, "effective_density_of_valence_states_at_300_K_per_cm3": 7.8e+19, "valence_top_at": "Γ", "distance_to_the_next_valence_band_eV": 0.0}, "ground_state": {"method": "r²SCAN", "program": "dft", "energy_above_hull_meV_per_atom": 0, "magnetic_order": "none"}, "run_times": {"this_property": ["r²SCAN single point with band energies, 6 runs (32 atoms, 18 k-points): from 33 s (bands at 24 k-points) to 4.0 min (bands at 320 k-points) on 16 vCPUs (AMD EPYC), summing to 14 min.", "BoltzTraP2, band interpolation and Boltzmann transport (32 atoms, 10 bands, 431 irreducible k-points): 14 s on 4 vCPUs (AMD EPYC).", "Together these used 3.7 vCPU-hours."]}}